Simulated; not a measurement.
{"formula": "RbLiNbCl6", "space_group": "P-31c", "property": "orbital make-up of the electronic states", "method": {"name": "r²SCAN+rVV10, with Löwdin's projections of the states", "program": "our DFT code", "known_error": "In our tests on 61 crystals, our DFT code and VASP agreed within 0.05 eV on a centre and 1 point on a share nine times in ten, but another choice of orbitals often changes a share by 10 to 60% of itself, and typically moves a centre by 0.1 eV, or by 0.3 for an early metal's d and 0.7 for a metal's p."}, "notes": ["Our DFT code projects the states on free atoms' orbitals, made orthogonal by Löwdin's method, and our own script averages over energy, so counts and shares are approximate.", "A shell's centre is the mean energy of the middle 80% of its filled states, over all its element's atoms, and its marks are the means around their 10% and 90% points. Its count includes its share of the bonds, so a formally empty shell has one too.", "Energies are from the valence-band top, and states are counted down to −17 eV. A shell may have gaps between its marks, so its centre is a mean and needn't be a level. Weight in a distant band can pull a mark far out, and the centre too.", "The shares of the highest filled and the lowest empty state are means over any states that are degenerate with them. Those within 0.3 eV can differ, since a flatter band nearby can outweigh that state.", "The rest of the states lies in shells that aren't named, such as most elements' outer s, or in no orbital, as between the atoms. Most metals' empty p shells aren't projected on, so their neighbours' counts and shares take in part of that weight.", "These states are calculated without spin–orbit coupling, which would split Rb 4p.", "The remaining notes are on the crystal's structure and ground state.", "Without a U, the gap in r²SCAN+rVV10 of a compound with moments on an open d shell can be several times too narrow.", "r²SCAN+rVV10 can choose the wrong magnetic order, or give one to a crystal that really has none."], "caution": "The crystal's structure or ground state is in some doubt; see the notes after the results.", "values": {"filled_shells": {"Rb 4p": {"electrons_per_atom": 6.0, "centre_eV": -10.82, "lower_mark_eV": -10.9, "upper_mark_eV": -10.8}, "Nb 4d": {"electrons_per_atom": 3.5, "centre_eV": null, "lower_mark_eV": null, "upper_mark_eV": 0.0}, "Cl 3p": {"electrons_per_atom": 5.5, "centre_eV": -3.81, "lower_mark_eV": -5.3, "upper_mark_eV": -2.7}}, "shares_within_0.3_eV_of_the_valence_band_top_percent": {"Nb 4d": 69, "Cl 3p": 27, "the rest": 5}, "shares_within_0.3_eV_of_the_conduction_band_bottom_percent": {"Nb 4d": 72, "Cl 3p": 23, "the rest": 4}, "shares_of_the_highest_filled_state_percent": {"Nb 4d": 68, "Cl 3p": 28, "the rest": 4}, "shares_of_the_lowest_empty_state_percent": {"Nb 4d": 73, "Cl 3p": 20, "the rest": 6}, "other_spins_edge_below_the_valence_band_top_eV": 2.6, "other_spins_edge_above_the_conduction_band_bottom_eV": 0.44, "top_and_bottom_have_opposite_spins": false}, "structure": {"cell": {"a": 6.471, "c": 14.218}, "sites": [["Rb", "2b", 0, 0, 0], ["Li", "2c", "1/3", "2/3", 0.25], ["Nb", "2d", "2/3", "1/3", 0.25], ["Cl", "12i", 0.0115, 0.3781, 0.6519]], "relaxed_in": "r²SCAN+rVV10", "starting_structure": "a calculated one from the Alexandria database"}, "ground_state": {"method": "r²SCAN+rVV10", "program": "our DFT code", "energy_above_hull_meV_per_atom": 54, "magnetic_order": "ferromagnetic", "kind_of_order_is_decided_in_this_method": false}, "notes_on_the_results": {"notes": ["Part of Nb 4d lies far down, among the s bands, which pull its lower mark down to −11.2 eV, and can pull its centre too, which comes out at −4.39 eV, so neither is given as a value.", "The highest energy at which Rb 4p holds most of the states is −10.77 eV, and the next band begins 5.20 eV above that.", "The remaining notes are on the crystal's structure and ground state.", "The magnetic order is undecided, since the lowest states are too close to rank with confidence."]}, "run_times": {"this_property": ["Our DFT code, r²SCAN+rVV10 single point with density of states (18 atoms, 75 k-points, 400-point k-mesh for the density of states, spin-polarised): 79 s on 16 vCPUs (Intel Xeon)."]}}